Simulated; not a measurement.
{"formula": "Cs2TcI4Br2", "space_group": "C2/m", "property": "orbital make-up of the electronic states", "method": {"name": "r²SCAN+rVV10, with Löwdin's projections of the states", "program": "our DFT code", "known_error": "In our tests on 61 crystals, our DFT code and VASP agreed within 0.05 eV on a centre and 1 point on a share nine times in ten, but another choice of orbitals often changes a share by 10 to 60% of itself, and typically moves a centre by 0.1 eV, or by 0.3 for an early metal's d and 0.7 for a metal's p."}, "notes": ["Our DFT code projects the states on free atoms' orbitals, made orthogonal by Löwdin's method, and our own script averages over energy, so counts and shares are approximate.", "A shell's centre is the mean energy of the middle 80% of its filled states, over all its element's atoms, and its marks are the means around their 10% and 90% points. Its count includes its share of the bonds, so a formally empty shell has one too.", "Energies are from the valence-band top, and states are counted down to −12 eV, or −17 for Cs 5p, I 5p and Br 4p. A shell may have gaps between its marks, so its centre is a mean and needn't be a level. Weight in a distant band can pull a mark far out, and the centre too.", "The shares of the highest filled and the lowest empty state are means over any states that are degenerate with them. Those within 0.3 eV can differ, since a flatter band nearby can outweigh that state.", "The rest of the states lies in shells that aren't named, such as most elements' outer s, or in no orbital, as between the atoms. Most metals' empty p shells aren't projected on, so their neighbours' counts and shares take in part of that weight.", "The empty d shell of Cs isn't projected on, so the other atoms' shares take in part of that weight.", "These states are calculated without spin–orbit coupling, which would split Br 4p, Cs 5p and I 5p.", "The remaining notes are on the crystal's structure and ground state.", "Without a U, the gap in r²SCAN+rVV10 of a compound with moments on an open d shell can be several times too narrow.", "r²SCAN+rVV10 can choose the wrong magnetic order, or give one to a crystal that really has none."], "structure": {"cell": {"a": 13.645, "b": 7.841, "c": 6.792, "beta": 105.46}, "sites": [["Cs", "4i", 0.356, 0, 0.2193], ["Tc", "2a", 0, 0, 0], ["I", "8j", 0.111, 0.2457, 0.2531], ["Br", "4i", 0.1275, 0, 0.7926]], "relaxed_in": "r²SCAN+rVV10", "starting_structure": "a calculated one from the Alexandria database"}, "values": {"filled_shells": {"Cs 5p": {"electrons_per_atom": 6.0, "centre_eV": -7.54, "lower_mark_eV": -7.6, "upper_mark_eV": -7.5}, "Tc 4d": {"electrons_per_atom": 5.5, "centre_eV": -2.98, "lower_mark_eV": -3.9, "upper_mark_eV": -0.8}, "I 5p": {"electrons_per_atom": 5.4, "centre_eV": -1.62, "lower_mark_eV": -3.5, "upper_mark_eV": -0.5}, "Br 4p": {"electrons_per_atom": 5.4, "centre_eV": -2.19, "lower_mark_eV": -4.0, "upper_mark_eV": -0.7}}, "shares_within_0.3_eV_of_the_valence_band_top_percent": {"I 5p": 94, "Br 4p": 4, "Tc 4d": 1, "the rest": 1}, "shares_within_0.3_eV_of_the_conduction_band_bottom_percent": {"Tc 4d": 77, "I 5p": 11, "Br 4p": 8, "the rest": 3}, "shares_of_the_highest_filled_state_percent": {"I 5p": 96, "Br 4p": 3, "Tc 4d": 1}, "shares_of_the_lowest_empty_state_percent": {"Tc 4d": 75, "I 5p": 17, "Br 4p": 2, "the rest": 5}}, "ground_state": {"method": "r²SCAN+rVV10", "program": "our DFT code", "energy_above_hull_meV_per_atom": 39, "magnetic_order": "antiferromagnetic"}, "notes_on_the_results": {"notes": ["The highest energy at which Cs 5p holds most of the states is −7.43 eV, and the next band begins 2.95 eV above that."]}, "run_times": {"this_property": ["Our DFT code, r²SCAN+rVV10 single point with density of states (18 atoms, 36 k-points, 336-point k-mesh for the density of states, spin-polarised): 7.7 min on 16 vCPUs (Intel Xeon)."]}}